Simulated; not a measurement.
{"formula": "Pr2(HPO3)3·H2O", "space_group": "P2_1/c", "property": "point defect", "of": {"defect": "Zr on Pr's site", "site": ["Pr", "4e", 0.0903, 0.2129, 0.4619]}, "method": {"name": "r²SCAN supercell at one k-point, searched from several starting structures in PBEsol, relaxed in VASP, given its energies by single points in our DFT code, corrected for its size, and set against HSE06's band edges", "program": "VASP 6.6.1 for the supercells' structures, with our DFT code for their energies, our DFT code for the band edges and the permittivity, and pydefect 0.10.1 for the correction", "known_error": "Twenty donors' levels were 0.15 eV from measured ones on average, but the seven deeper than 0.1 eV were 0.4 off and the worst 1.4; formation energies were 0.5 eV off for Schottky and Frenkel pairs, nearly all in halides, and a like calculation of neutral oxygen vacancies was 0.8 eV off. All those tests but the oxygen vacancies' had VASP's energies for the supercells, and not our DFT code's. The cells weren't relaxed again in our DFT code, which would usually change the energies only slightly. A capture's relaxation and emission peak are more sensitive to that."}, "notes": ["Charges from +1 to −1 were calculated, in a supercell of 160 atoms whose images lie 12.6 Å apart. There, at one mean-value k-point, away from Γ, VASP relaxed eleven defect structures with PBEsol, and then, with r²SCAN, the best at each charge that the defect held. A relaxation stops, often at its first step in the second functional, once it is predicted to gain under 4 meV more in the first or 8 meV in the second, and that gain is counted. One that runs out of steps may have up to 50 meV left. The size correction (after Kumagai and Oba) uses a static permittivity of 6.5 to 7.5 by axis. Of two sites it is on the one that is lowest at a charge of +1, by 0.14 eV in PBEsol. Its other charges were started only there, and on another site its levels may differ.", "Aligned by the mean electrostatic potential, HSE06's valence-band top lies 0.79 eV below r²SCAN's, and its conduction-band bottom 0.37 eV above r²SCAN's, whose gap is 6.26 eV with the supercell's settings. The 4f electrons of Pr are held in the core, so any band edge, level or trapping that they would bring is left out. Unless it is said below, a deep level stays put while those edges move, so its depth changes by that edge's shift.", "Where Zr has a partly filled d or f shell, its levels are less sure, since r²SCAN misplaces such a shell.", "The remaining notes are on the crystal's structure and ground state.", "Pr is calculated as trivalent, with its 4f electrons held in the core, so their moment and levels are left out. Its PAW file is pslibrary's, regenerated with an added f projector that was set by agreement with VASP.", "The gap in r²SCAN is usually too narrow, but the 4f levels that are left out, above all Pr's and Tb's, can really lie inside a wide gap, and make the real one narrower still."], "caution": "Some of these results are doubtful; see the notes after them.", "structure": {"cell": {"a": 9.634, "b": 8.048, "c": 13.611, "beta": 113.51}, "sites": [["Pr", "4e", 0.0903, 0.2129, 0.4619], ["Pr", "4e", 0.317, 0.0791, 0.2676], ["H", "4e", 0.1439, 0.7453, 0.3339], ["H", "4e", 0.2784, 0.0713, 0.8298], ["H", "4e", 0.3053, 0.7294, 0.5213], ["H", "4e", 0.3603, 0.0307, 0.7515], ["H", "4e", 0.5026, 0.6077, 0.4794], ["P", "4e", 0.0446, 0.6159, 0.3289], ["P", "4e", 0.2678, 0.6953, 0.1001], ["P", "4e", 0.4447, 0.2489, 0.0542], ["O", "4e", 0.0571, 0.1682, 0.1142], ["O", "4e", 0.0609, 0.0885, 0.2895], ["O", "4e", 0.1398, 0.0362, 0.8797], ["O", "4e", 0.1444, 0.5641, 0.0446], ["O", "4e", 0.1924, 0.6718, 0.6435], ["O", "4e", 0.3362, 0.1894, 0.1052], ["O", "4e", 0.3447, 0.1165, 0.7973], ["O", "4e", 0.3431, 0.1557, 0.4529], ["O", "4e", 0.4115, 0.6185, 0.181], ["O", "4e", 0.4179, 0.6597, 0.8707]], "relaxed_in": "r²SCAN", "starting_structure": "a measured one from the Crystallography Open Database"}, "values": {"host_band_gap_eV": 7.43, "stable_charges": [1, 0, -1], "transition_levels": [{"charges": "+1/0", "above_valence_band_eV": 5.1, "below_conduction_band_eV": 2.33}, {"charges": "0/-1", "above_valence_band_eV": 6.54, "below_conduction_band_eV": 0.88}], "formation_energy_with_fermi_level_at_valence_band_top_eV": {"+1": -2.66, "0": 2.44, "-1": 8.98}, "formation_energy_with_fermi_level_in_mid_gap_eV": 1.05, "growth_for_these_energies": {"chemical_potentials_from_elements_at_0_K_eV": {"Zr": -5.98, "Pr": -6.57}, "in_equilibrium_with": ["the phases into which the crystal would decompose, in its place", "solid PH₃ from our own calculations", "solid (H₃PO₄)₂·H₂O from the Materials Project", "solid PrPO₄ from the Materials Project", "solid Zr(HPO₃)₂ from the Materials Project"]}, "unpaired_electrons_outside_4f_shells": {"+1": 0, "0": 1, "-1": 2}, "capture_of_a_carrier": {"charge_before": 0, "captures": "hole", "zero_phonon_line_eV": 5.1, "relaxation_energy_eV": 1.24, "mean_phonon_energy_meV": 77, "huang_rhys_factor": null, "classical_barrier_to_nonradiative_capture_eV": 2.98, "emission_peak_if_radiative_eV": 3.85, "emission_width_at_300_K_eV": 0.77}}, "ground_state": {"method": "r²SCAN", "program": "our DFT code", "energy_above_hull_meV_per_atom": 29, "magnetic_order_without_4f_moments": "none"}, "notes_on_the_results": {"notes": ["The formation energies and levels are from single points in our DFT code with r²SCAN, at the same k-point, on the structures that VASP relaxed: the perfect cell's and the defect's at charges of +1, 0 and −1. The elements' energies are our DFT code's too, as the chemical potentials are. The structures, the spins, the orbitals that decide which states count and the relaxation that follows a capture are VASP's. So are r²SCAN's own gap and band edges above, and the energy by which the perfect crystal traps a carrier, which therefore compares only roughly with the energies here. Our DFT code holds the 4f electrons of Pr in the core too, with an f projector that was set by agreement with VASP.", "At a charge of +1, it has 8 O at 2.14 to 2.58 Å, where Pr had 8 O at 2.42 to 2.69 Å. At a charge of 0, with one unpaired electron and 94% of the atoms' spin on one Zr, it has 7 O at 2.21 to 2.41 Å, where Pr had 8 O at 2.42 to 2.69 Å. At a charge of −1, with two unpaired electrons and 94% of the atoms' spin on one Zr, it has 7 O at 2.38 to 2.46 Å, where Pr had 8 O at 2.42 to 2.69 Å.", "By these energies the crystal can't form from H₂ and O₂ at 1000 K and 1 bar (−0.71 eV for H and −1.10 eV for O), so, of the growths that its competing phases allow, the one that needs the least of those gases is taken, whether or not it is the best. These energies put the crystal 29 meV per atom above its competing phases of other formulas, which is within the functional's error, so it is taken as level with them, which narrows the chemical potentials' range or fixes them.", "At a charge of 0 the defect can capture a hole from the valence-band top, which frees 5.10 eV. The atoms then move, by 4.8 amu^½ Å in mass-weighted distance, and give 1.24 eV to phonons, so the emission peaks at 3.85 eV. Of that relaxation, 0.35 eV is the correction for the cell's size, mostly for the ions' polarisation beyond it. The motion and its forces are only those within the cell. By the forces that set off that motion, the phonons' mean energy is 77 meV, and so the Huang–Rhys factor is 16. That makes the band 0.73 eV wide at half its height in the cold, and 0.77 eV at 300 K. The two states' parabolas cross 3.0 eV up, which is the classical barrier to capture without light. Any error in HSE06's gap passes into these energies. Stiff modes rule the phonons' mean energy, and far softer ones the atoms' motion, so that Huang–Rhys factor can't be trusted. The hole is taken from its band's edge, though by this method it first traps itself in this crystal, by 0.99 eV, which would lower the zero-phonon line by as much. In our tests in GaN, this method's emission peaks were 0.15 to 0.9 eV too low.", "With the Fermi level less than 2.66 eV above the valence-band top its energy is below zero, so it would form until it had pushed the Fermi level back.", "By this method, the last electron at a charge of −1 is bound hardly more deeply, if at all, than one that traps itself in the perfect crystal, which gains 0.98 eV with its self-interaction avoided. So it may belong or pass to the host, and that charge may not be stable. Each charge's spin was chosen in PBEsol, at a k-point that splits degenerate levels, so a higher one may be the true one. Places off the site weren't searched at a charge of +1, and so small an ion may lie lower at one. Only the nearest neighbours are listed, so longer bonds may be left out. HSE06 often makes so wide a gap too narrow, by a few tenths of an eV or, in the widest, by over 2 eV, so levels may lie further from one edge or both than is given, and one just inside the true gap may be missed. The edges' error also passes into the formation energies of charged states, and of those with a shallow or localised carrier."]}, "run_times": {"this_property": ["Our DFT code, r²SCAN single point, 5 runs: from 16 s (80 atoms, 12 k-points) to 3.4 min (160 atoms, 1 k-point, spin-polarised, charged cell) on 16 vCPUs (Intel Xeon), summing to 10 min.", "Our DFT code, HSE06 single point with band energies (80 atoms, 9 k-points, bands at 2 k-points): 4.7 min on 32 vCPUs (Intel Xeon).", "Our DFT code, r²SCAN single point with band energies (80 atoms, 24 k-points, bands at 4 k-points): 43 s on 16 vCPUs (Intel Xeon).", "Our DFT code, r²SCAN DFPT Γ-point phonons, permittivity and Born charges with their ground state (80 atoms, 12 k-points): 75 min on 16 vCPUs (AMD EPYC).", "pydefect, finite-size charge corrections, 12 runs: 2 to 3 s each on 4 vCPUs (AMD EPYC), summing to 32 s.", "Its runs, timed or not, include those on the perfect crystal, and any on an element, but not those behind its hull of competing phases."]}}